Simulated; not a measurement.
{"formula": "Sr2Ag3Sn2", "space_group": "C2/m", "property": "Bader charges", "method": {"name": "r²SCAN, with Bader's analysis of the density", "program": "our DFT code", "known_error": "In our tests on over 100 crystals, our DFT code's and VASP's mean charges of an element differed by 0.01 e in the median, and by about 0.3 e at most, in perchlorates, where our DFT code's match a calculation with all the electrons."}, "notes": ["Sites are numbered by element in the order of the structure's list, and are given only where an element's atoms differ by 0.05 e or more.", "A Bader charge is not an oxidation state: in a salt it's usually smaller, and in an alloy it also counts how the atoms share the space.", "Our own script averages the atoms' charges, and gives any maximum of the density on a bond between two like atoms of a non-metal or metalloid to those atoms.", "Electrons between the atoms, as in an electride, count as an atom's unless the density has a maximum there.", "The values leave out spin–orbit coupling."], "values": {"mean_charges_e": {"Sr": 1.36, "Ag": -0.5, "Sn": -0.62}, "charges_of_unlike_sites_e": {"Ag1": -0.38, "Ag2": -0.56}, "mean_basin_volumes_Å3": {"Sr": 20.6, "Ag": 25.4, "Sn": 33.2}}, "structure": {"cell": {"a": 11.717, "b": 4.717, "c": 7.338, "beta": 115.08}, "sites": [["Sr", "4i", 0.3507, 0, 0.2481], ["Ag", "2a", 0, 0, 0], ["Ag", "4i", 0.0918, 0, 0.4202], ["Sn", "4i", 0.3637, 0, 0.7749]], "relaxed_in": "r²SCAN", "starting_structure": "a calculated one from the Alexandria database"}, "ground_state": {"method": "r²SCAN", "program": "our DFT code", "energy_above_hull_meV_per_atom": 89, "magnetic_order": "none"}, "run_times": {"this_property": ["Our DFT code, r²SCAN single point with Bader charges (7 atoms, 525 k-points): 15 s on 16 vCPUs (Intel Xeon)."]}}